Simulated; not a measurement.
{"formula": "Mg2ZnSb2", "space_group": "P3m1", "property": "effective masses", "method": {"name": "r²SCAN without spin–orbit coupling or phonons, as the bare bands' conductivity masses, averaged over each edge's carriers at 300 K", "program": "The DFT code and BoltzTraP2 26.3.1", "known_error": "In our tests on two lead chalcogenides, of whose gaps spin–orbit coupling takes much, masses without it were about four times the measured ones or more."}, "notes": ["A carrier's mass is the harmonic mean over directions.", "The distance to the next band is the least at one k-point, among the states within 0.1 eV of the edge.", "Spin–orbit coupling splits a degenerate valence top, and can make the holes' density-of-states mass lighter.", "Coordinates of k are in the reciprocal axes of the conventional cell.", "The remaining notes are on the crystal's structure and ground state.", "With spin–orbit coupling a gap in r²SCAN is usually too narrow, so it needn't be nearer the real one than the gap without."], "caution": "Some of these results are doubtful; see the notes after them.", "structure": {"cell": {"a": 4.437, "c": 7.246}, "sites": [["Mg", "1a", 0, 0, 0], ["Mg", "1b", "1/3", "2/3", 0.3668], ["Zn", "1c", "2/3", "1/3", 0.7526], ["Sb", "1a", 0, 0, 0.6124], ["Sb", "1c", "2/3", "1/3", 0.1493]], "relaxed_in": "r²SCAN", "starting_structure": "a calculated one from the Materials Project"}, "values": {"electron_mass_mₑ": 0.17, "electron_masses_by_direction_mₑ": {"in the ab plane": 0.18, "along c": 0.16}, "electron_density_of_states_mass_mₑ": 0.64, "effective_density_of_conduction_states_at_300_K_per_cm3": 1.3e+19, "conduction_bottom_at": "near k = (0.42, 0, 0.37)", "distance_to_the_next_conduction_band_eV": 1.5, "hole_mass_mₑ": 0.7, "hole_masses_by_direction_mₑ": {"in the ab plane": 0.71, "along c": 0.68}, "hole_density_of_states_mass_mₑ": 1.9, "effective_density_of_valence_states_at_300_K_per_cm3": 6.5e+19, "valence_top_at": "Γ", "distance_to_the_next_valence_band_eV": 0.0}, "ground_state": {"method": "r²SCAN", "program": "dft", "energy_above_hull_meV_per_atom": 19, "magnetic_order": "none"}, "notes_on_the_results": {"notes": ["Spin–orbit coupling, which is left out, takes much of HSE06's gap, so the real masses may be far from these, and even several times lighter.", "Three bands meet at the valence top.", "With spin–orbit coupling HSE06 leaves little or no gap, so the real crystal may be a semimetal without these band edges.", "The remaining notes are on the crystal's structure and ground state.", "Learned potentials relaxed some other structures of this formula and put them higher, and DFT didn't calculate them, so one may still be lower.", "In r²SCAN, a gap as narrow as this crystal's is often half the real one, or less."]}, "run_times": {"this_property": ["r²SCAN single point with band energies, 7 runs (5 atoms, 240 k-points): from 9 s (bands at 1 k-point) to 25 s (bands at 320 k-points) on 4 vCPUs (AMD EPYC), summing to 2.1 min.", "BoltzTraP2, band interpolation and Boltzmann transport (5 atoms, 4 bands, 724 irreducible k-points): 34 s on 4 vCPUs (AMD EPYC).", "Together these used 11 vCPU-minutes."]}}